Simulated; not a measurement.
{"formula": "AlSiSe3", "space_group": "P-31m", "property": "point defect", "of": {"defect": "interstitial H"}, "method": {"name": "r²SCAN+rVV10 supercell at one k-point, searched from several starting structures in PBEsol, corrected for its size, and set against HSE06's band edges", "program": "VASP 6.6.1, with our DFT code for the band edges and the permittivity, and pydefect 0.10.1 for the correction"}, "notes": ["Charges from +1 to −3 were calculated, in a supercell of 60 atoms whose images lie 10.9 Å apart. There, at one mean-value k-point, away from Γ, VASP relaxed 18 defect structures with PBEsol, and then, with r²SCAN+rVV10, the best at each charge that the defect held. A relaxation stops, often at its first step in the second functional, once it is predicted to gain under 4 meV more in the first or 8 meV in the second, and that gain is counted. One that runs out of steps may have up to 50 meV left. The size correction (after Kumagai and Oba) uses a static permittivity of 5.2 to 13.8 by axis.", "Only its likeliest places were calculated, so a lower one may have been missed. Only the nearest neighbours are listed, so longer bonds may be left out.", "The remaining notes are on the crystal's structure and ground state.", "The gap in r²SCAN+rVV10 is typically 20 to 30% too narrow, by our tests."], "caution": "Some of these results are doubtful; see the notes after them.", "values": {"stable_charges": null, "transition_levels": null, "formation_energy_with_fermi_level_at_valence_band_top_eV": null, "formation_energy_with_fermi_level_in_mid_gap_eV": null}, "structure": {"cell": {"a": 6.278, "c": 6.681}, "sites": [["Al", "2c", "1/3", "2/3", 0], ["Si", "2e", 0, 0, 0.1672], ["Se", "6k", 0.3541, 0, 0.2447]], "relaxed_in": "r²SCAN+rVV10", "starting_structure": "a calculated one, made by putting other elements into a structure from the Materials Project or the Crystallography Open Database and relaxing it with the learned potential PET-OMat"}, "ground_state": {"method": "r²SCAN+rVV10", "program": "our DFT code", "energy_above_hull_meV_per_atom": 1, "magnetic_order": "none"}, "notes_on_the_results": {"notes": ["The band edges are HSE06's, by our DFT code, 2.5 eV apart. Aligned by the mean electrostatic potential, HSE06's valence-band top lies 0.29 eV below r²SCAN+rVV10's, and its conduction-band bottom 0.12 eV above r²SCAN+rVV10's, whose gap is 2.10 eV with the supercell's settings. Unless it is said below, a deep level stays put while those edges move, so its depth changes by that edge's shift.", "The defect's levels aren't settled, since at a charge of −3 the whole cell rearranged. Started from the same rearrangement, the perfect supercell gains nothing that matters in PBEsol, so the rearrangement is the defect's own, and reaches too far for this cell.", "The study goes on without counting those runs of the defect, so none of the numbers below is settled. As the Fermi level rises through the gap, the defect's charge goes from +1 to −1. (+1/−1) lies 1.13 eV above the valence-band top and 1.38 eV below the conduction-band bottom. It takes more than one electron at once (negative U), and there the charge 0 lies 0.70 eV higher. A missing state could only deepen the donor level.", "At a charge of +1, it has 1 Se at 1.54 Å. At a charge of −1, it has 2 Si at 1.74 to 1.77 Å.", "Formation energy, not settled: 1.36 eV with the Fermi level in mid-gap (0.36 eV at the valence-band top and 0.11 eV at the conduction-band bottom), under the conditions of growth that favour the defect most, with a chemical potential, counted from the element at 0 K, of −0.71 eV for H, in equilibrium with H₂ gas at 1000 K and 1 bar. From H₂ gas at 1000 K and 1 bar, whatever else that would form, H⁺ costs 0.36 eV with the Fermi level at the valence-band top.", "At a charge of −3 at least one starting structure didn't settle, or rearranged the whole cell, and is left out.", "These further numbers aren't settled. Another state at a charge of −3 isn't counted, since the whole cell rearranged. If it is counted, then by r²SCAN+rVV10's own states, at +1, 0, −1, −2 and −3, (−1/−3) lies 0.11 eV below the conduction-band bottom."], "on_the_method": {"known_error": "This sort of defect wasn't checked systematically, but donors' levels deeper than 0.1 eV were 0.4 eV from measured ones on average, and anion vacancies' 0.6 eV; formation energies were 0.5 eV off for Schottky and Frenkel pairs, nearly all in halides, and a like calculation of neutral oxygen vacancies was 0.8 eV off."}}, "run_times": {"this_property": ["Our DFT code, r²SCAN single point, 2 runs (10 atoms): 6 s (4×4×4 k-mesh) and 8 s (192 k-points) on 4 vCPUs.", "Our DFT code, r²SCAN single point with band energies, 3 runs (10 atoms, 4×4×4 k-mesh): from 7 s (bands at 36 k-points) to 23 s (bands at 54 k-points) on 4 vCPUs, summing to 46 s.", "Our DFT code, HSE06 single point with band energies (10 atoms, 4×4×4 k-mesh, bands at 3 k-points): 48 s on 16 vCPUs (AMD EPYC).", "Our DFT code, r²SCAN single point with band energies (10 atoms, 96 k-points, bands at 4 k-points): 12 s on 4 vCPUs (Intel Xeon).", "Our DFT code, r²SCAN DFPT Γ-point phonons, permittivity and Born charges with their ground state (10 atoms, 81 k-points, 375-point k-mesh for the density and further k-points of its own for the field's response): 44 s on 16 vCPUs (AMD EPYC).", "pydefect, finite-size charge corrections, 21 runs: 2 to 3 s each on 4 vCPUs (Intel Xeon), summing to 44 s.", "Its runs, timed or not, include those on the perfect crystal, and any on an element, but not those behind its hull of competing phases."]}}